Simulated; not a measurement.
{"formula": "Y2O3", "space_group": "R-3c", "property": "refractive index and optical absorption", "method": {"name": "r²SCAN by independent particles, moved to HSE06's gap, without excitons, local fields, phonons or spin–orbit coupling", "program": "dft", "known_error": "In our tests on 54 crystals with direct gaps over 1.2 eV, it missed the refractive index measured below the gap by 3% on average, while Abbe numbers were about a quarter too high, and absorption near the edge was often only half the measured."}, "notes": ["The onsets share the error of HSE06's gap. In our tests on 19 crystals other than halides to which it gave over 6 eV, HSE06 missed the measured gap, mostly an edge of absorption, by 0.65 eV on average, and was usually too narrow.", "The remaining notes are on the crystal's structure and ground state.", "The gap in r²SCAN is typically 20 to 30% too narrow, by our tests."], "caution": "The crystal's structure or ground state is in some doubt; see the notes after the results.", "values": {"refractive_index_at_long_wavelengths": 1.91, "electronic_permittivity": 3.64, "refractive_index_at_589_nm": 1.94, "refractive_index_at_589_nm_by_polarisation": {"across c": 1.95, "along c": 1.91}, "birefringence_at_long_wavelengths": 0.043, "birefringence_at_589_nm": 0.046, "abbe_number": 44, "onset_of_direct_absorption_at_1_per_μm_eV": 6.21, "onset_above_band_gap_eV": 0.16, "onset_of_direct_absorption_at_10_per_μm_eV": 6.46, "direct_absorption_at_589_nm_per_μm": 0, "efficiency_of_an_ideal_solar_cell_0.5_μm_thick_by_direct_absorption_percent": 0.0}, "measured": ["Measured on Y2O3 (Ia-3): electronic permittivity 3.7 (from n squared).", "Measured on Y2O3 (Ia-3): electronic permittivity 3.7 (square of refractive index).", "Measured on Y2O3 (Ia-3): electronic permittivity 3.64.", "Measured on Y2O3 (Ia-3): refractive index 1.914 (ceramic, at 587.6 nm).", "Measured on Y2O3 (Ia-3): refractive index 1.92 (at 589 nm).", "Measured on Y2O3 (Ia-3): refractive index 1.92 (mean index).", "Measured on Y2O3 (cubic, Ia-3): refractive index 1.93 (at 589 nm).", "Measured on Y2O3 (bixbyite, Ia-3): refractive index 1.91 (at 589 nm).", "Measured on Y2O3 (Ia-3): refractive index 1.92 (average index)."], "structure": {"cell": {"a": 5.784, "c": 15.079}, "sites": [["Y", "12c", 0, 0, 0.1417], ["O", "18e", 0.2926, 0, 0.25]], "relaxed_in": "r²SCAN", "starting_structure": "a calculated one from the Open Quantum Materials Database"}, "ground_state": {"method": "r²SCAN", "program": "dft", "energy_above_hull_meV_per_atom": 50, "magnetic_order": "none"}, "notes_on_the_results": {"notes": ["Every transition is moved up by 0.97 eV, which makes the least direct gap 6.16 eV, as in HSE06. The band gap in HSE06 is 6.05 eV, and without phonons nothing is absorbed between the two.", "The transition across r²SCAN's least direct gap, at Γ, is allowed: its Kane energy 2|p|²/m is 1.46 eV, as a mean over polarisations (0.00 across c and 4.4 along c). Another strong transition lies only 0.08 eV higher, and isn't counted.", "The polarisations' onsets lie close together: their spread, from where one reaches 1 per μm to where all do, is 0.06 eV.", "Up to 13 eV, the mean ε₂, smoothed, has peaks of 5.4 at 7.9 eV, 4.8 at 8.7 eV, 5.3 at 9.7 eV and 5.3 at 11.5 eV.", "The remaining notes are on the crystal's structure and ground state.", "The crystal lies 50 meV per atom above another structure of this formula, a measured one (COD 1513300) in space group Ia-3."]}, "run_times": {"this_property": ["HSE06 single point with band energies (10 atoms, 50 k-points, bands at 8 k-points): 13 s on 16 vCPUs (AMD EPYC).", "r²SCAN single point with independent-particle optics, 2 runs (10 atoms, 5×5×5 k-mesh): 8 s (1 k-point for the optics, 40 empty bands) and 2.6 min (52 empty bands) on 4 vCPUs (AMD EPYC).", "Together these used 14 vCPU-minutes."]}}